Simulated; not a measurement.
{"formula": "PtAu2Zn8", "space_group": "C2/m", "property": "Mössbauer parameters", "of": {"nucleus": "197Au"}, "method": {"name": "r²SCAN", "program": "dft", "known_error": "Those of linear gold(I) were 11 to 38% too small, and those of square-planar gold(III) up to 1.9 mm/s off, most of all where the measured one is near zero."}, "notes": ["Spin–orbit coupling is left out, which can move the gradients at and beside Pt and Au. In our tests it moved some heavy elements' by next to nothing, and Bi's in Bi₂Se₃ by over half.", "The line was fitted to shifts from −1.47 to +2.45 mm/s, so one outside that range may be further off."], "structure": {"cell": {"a": 17.256, "b": 4.357, "c": 4.66, "beta": 103.86}, "sites": [["Pt", "2a", 0, 0, 0], ["Au", "4i", 0.3308, 0, 0.2355], ["Zn", "4i", 0.076, 0, 0.5545], ["Zn", "4i", 0.1586, 0, 0.0994], ["Zn", "4i", 0.2512, 0, 0.6642], ["Zn", "4i", 0.4237, 0, 0.8197]], "relaxed_in": "r²SCAN", "starting_structure": "a calculated one from the Alexandria database"}, "values": {"sites": {"Au": {"isomer_shift_mm_per_s": null, "quadrupole_splitting_mm_per_s": 1.09, "Vzz_1e21_V_per_m2": 9.89, "asymmetry": 0.5, "Vzz_axis": "at 73° to its shortest bond (to Zn)"}}}, "ground_state": {"method": "r²SCAN", "program": "dft", "energy_above_hull_meV_per_atom": 32, "magnetic_order": "none"}, "notes_on_the_results": {"notes": ["The parameters are for atoms at rest. Velocities are for the γ ray of 77.3 keV. The splitting has the sign of eQVzz, for the ground level's tabulated quadrupole moment Q of +547 mb (Stone, IAEA, INDC(NDS)-0833, 2021).", "At Au the isomer shift comes out as +3.63 mm/s.", "At Au, a coarser mesh of k-points changes the quadrupole splitting by 0.08 mm/s.", "By Löwdin's projections in the DFT code, Au's d orbitals hold 9.77 electrons, and dxy + dx²−y² − (dxz + dyz)/2 − dz² is −0.02, with z along the axis of Vzz. These counts move charge from anions to cations, so they compare only between sites with like neighbours, and to about 0.03 electron. A positive imbalance makes Vzz more positive, but uneven p orbitals, which aren't counted, often outweigh it.", "The isomer shift is against a source in Pt, from the density at the nucleus by a straight line that is fitted to the measured shifts of 12 sites. It misses those by nearly a fifth of their range, so the shift isn't given as a value."]}, "run_times": {"this_property": ["r²SCAN single point with electric field gradients (11 atoms, 1,125 k-points): 61 s on 4 vCPUs (Intel Xeon).", "r²SCAN single point with electric field gradients on a coarser k-mesh as a check (11 atoms, 512 k-points): 75 s on 4 vCPUs (Intel Xeon).", "r²SCAN single point (11 atoms, 512 k-points): 20 s on 16 vCPUs (AMD EPYC).", "Together these used 14 vCPU-minutes."]}}